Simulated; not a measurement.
{"formula": "CuGeAsTe", "space_group": "R3m", "property": "relaxed structure and formation energy", "method": {"name": "r²SCAN+rVV10", "program": "dft", "known_error": "On compounds with a large volume per atom in our tests, it missed measured formation enthalpies by 0.06 eV per atom and volumes by 1.7% on average. Its competing phases and elements may have used any of our builds. Put on one zero, their energies agreed within 0.13 meV per atom in nine of ten, but about one magnetic run in fifty ended in another state."}, "notes": ["A learned potential took the relaxation's first steps, and DFT finished it. No distortion of lower symmetry was looked for, except any that an order of spins or orbitals brings, so the crystal may be unstable against one.", "The values with spin–orbit coupling rest on a further run, with no atom moved. All the others leave it out.", "The hull is built from a list of measured and predicted phases of these elements, in the same method. Most of those were relaxed by a learned potential and then loosely by DFT, which in a few left the potential's cell as it was.", "In our tests the cohesive energies of 22 transition metals missed by 0.4 eV per atom on average, and a compound carries its elements' errors in proportion.", "The states at the Fermi level are averaged over about 0.1 eV.", "Our list of phases has no other structure of this formula, so none was compared."], "values": {"formation_energy_eV_per_atom": -0.037, "energy_above_hull_meV_per_atom": 50, "cohesive_energy_eV_per_atom": 3.48, "band_gap_eV": 0.0, "states_at_fermi_level_per_eV_per_atom": 0.25, "unenhanced_sommerfeld_coefficient_mJ_per_K2_per_mol_of_atoms": 0.6, "density_g_per_cm3": 5.81, "volume_Å3_per_atom": 24.21, "magnetic_order": "none", "formation_energy_with_spin_orbit_eV_per_atom": -0.035, "band_gap_with_spin_orbit_eV": 0.0, "states_at_fermi_level_with_spin_orbit_per_eV_per_atom": 0.25, "dimensions_of_bonding": 3, "is_polar": true, "nearest_neighbours_Å": {"Cu–As": 2.34, "Cu–Te": 2.49, "Ge–As": 2.55}, "neighbours": {"Cu": "1 As at 2.34 Å and 3 Te at 2.49 Å [CuAsTe₃ tetrahedron]", "Ge": "3 As at 2.55 Å and 1 Te at 2.60 Å [GeAs₃Te tetrahedron]", "As": "1 Cu at 2.34 Å and 3 Ge at 2.55 Å", "Te": "3 Cu at 2.49 Å and 1 Ge at 2.60 Å"}, "lowest_mixture_of_other_formulas": [{"formula": "Cu3GeTe4", "space_group": "I-42m", "share_of_atoms": 0.5, "formation_energy_eV_per_atom": -0.117, "structure_is_by_analogy": true}, {"formula": "CuGe2As3", "space_group": "Cc", "share_of_atoms": 0.375, "formation_energy_eV_per_atom": -0.056, "structure_is_from": "Alexandria"}, {"formula": "GeAs", "space_group": "C2/m", "share_of_atoms": 0.125, "formation_energy_eV_per_atom": -0.056, "structure_is_from": "the Materials Project"}], "energy_above_that_mixture_meV_per_atom": 50}, "structure": {"cell": {"a": 4.093, "c": 20.027}, "sites": [["Cu", "3a", 0, 0, 0], ["Ge", "3a", 0, 0, 0.4977], ["As", "3a", 0, 0, 0.1166], ["Te", "3a", 0, 0, 0.6277]], "relaxed_in": "r²SCAN+rVV10", "before_relaxation": {"source": "a calculated one from the Alexandria database", "space_group": "R3m", "cell": {"a": 4.16, "c": 20.363}, "sites": [["Cu", "3a", 0, 0, 0], ["Ge", "3a", 0, 0, 0.4984], ["As", "3a", 0, 0, 0.1169], ["Te", "3a", 0, 0, 0.629]]}}, "notes_on_the_results": {"notes": ["Through its 1 As and 3 Te, Cu shares corners with 6 Cu (Cu–Te–Cu 111°) and 6 Ge. Through its 3 As and 1 Te, Ge shares corners with 6 Cu and 6 Ge (Ge–As–Ge 107°).", "The formation energy is relative to fcc Cu, diamond Ge, grey As and trigonal Te.", "No moments survive from a start with parallel spins.", "Its electrons could fill whole bands, but these overlap the next by at least 0.92 eV."]}, "run_times": {"relaxation_and_ground_state": ["The learned potential PET-MAD, first guess at the structure, which DFT may not use (4 atoms): 11 s on 4 vCPUs (Intel Xeon).", "r²SCAN+rVV10 single point, 3 runs (4 atoms): from 5 s (108 k-points, spin-polarised) to 13 s (392 k-points, spin-polarised, light settings) on 4 vCPUs (Intel Xeon), summing to 24 s.", "r²SCAN+rVV10 relaxation (4 atoms, 500 k-points, 7 steps): 10 s on 4 vCPUs (AMD EPYC 9R45).", "r²SCAN+rVV10 relaxation (4 atoms, 2,048 k-points, 7 steps): 21 s on 16 vCPUs (Intel Xeon).", "r²SCAN+rVV10 single point with band energies (4 atoms, 500 k-points, bands at 213 k-points): 10 s on 4 vCPUs (AMD EPYC 9R45).", "r²SCAN+rVV10 single point with density of states (4 atoms, 1,372 k-points): 17 s on 4 vCPUs (Intel Xeon 6975P-C).", "r²SCAN+rVV10+SOC single point with density of states (4 atoms, 1,372 k-points): 3.3 min on 4 vCPUs (AMD EPYC 7R13).", "Together these used 24 vCPU-minutes."]}}